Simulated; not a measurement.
{"formula": "Sc3TaN4", "space_group": "Cmmm", "property": "optical response and colour of a metal", "method": {"name": "r²SCAN", "program": "dft", "known_error": "In our tests on 21 metals, its reflectance near 633 nm missed the measured one by 4 percentage points in the median, but by 19 to 28 in copper, TiN and AuAl₂, and in an earlier test by 38 in VN."}, "notes": ["The spectrum is that of independent particles, without local fields or spin–orbit coupling. The free electrons' damping isn't calculated, but taken as 0.1 eV. The transitions between bands are smeared by 0.1 eV, and their lifetimes, which would smooth peaks and dips, are left out.", "A reflectance is a flat surface's at normal incidence, and the colour is that of its mirror reflection in daylight. They and ε are means over polarisations. The film is free-standing and has that mean ε, and the sunlight is AM1.5G. The sphere is far smaller than the wavelength, and a value for a range is a mean over photon energy. The dip is the lowest clear local minimum from 390 to 750 nm, and its place is only rough.", "The lowest plasmon is taken as the first energy at which ε₁ rises through zero with an ε₂ under 2, or under 5 if that zero is sharp. The strongest peak of energy loss can lie far higher."], "structure": {"cell": {"a": 6.318, "b": 8.891, "c": 3.138}, "sites": [["Sc", "2a", 0, 0, 0], ["Sc", "4f", 0.25, 0.25, 0.5], ["Ta", "2b", 0.5, 0, 0], ["N", "4h", 0.2576, 0, 0.5], ["N", "4i", 0, 0.2563, 0]], "relaxed_in": "r²SCAN", "starting_structure": "a calculated one from the Alexandria database"}, "values": {"unscreened_plasma_energy_of_free_electrons_eV": 5.71, "least_unscreened_plasma_energy_over_polarisations_eV": 5.29, "polarisation_of_plasmon_and_onset": "along c", "lowest_plasmon_eV": 2.38, "interband_onset_eV": null, "width_of_clear_window_above_plasmon_eV": 0.34, "reflectance_percent": {"450 nm": 13, "550 nm": 47, "633 nm": 74, "650 nm": 77}, "permittivity_at_633_nm": {"ε1": -4.5, "ε2": 2.0}, "dip_in_reflectance": {"wavelength_nm": 500, "reflectance_percent": 4}, "interband_ε2": {"0.5 eV": 13, "0.75 eV": 3.3, "1 eV": 6.7, "1.25 eV": 9.3, "1.5 eV": 4.6, "2 eV": 1.5, "3 eV": 2.7, "5 eV": 5.2}, "plasmonic_quality_−ε1/ε2_at_633_nm": 2.3, "colour_CIELAB": {"L*": 73, "a*": 25, "b*": 55, "C*": 61}, "sunlight_absorbed_by_an_opaque_piece_percent": 36, "daylight_through_a_10_nm_film_percent": 85, "width_of_hyperbolic_range_eV": 0.0, "absorption_of_a_small_sphere_in_water_um2_per_um3": {"400 to 700 nm": 36, "700 to 1350 nm": 6.2}, "mean_interband_ε2_from_800_to_2500_nm": 6.7}, "ground_state": {"method": "r²SCAN", "program": "dft", "energy_above_hull_meV_per_atom": 35, "magnetic_order": "none"}, "notes_on_the_results": {"notes": ["The free electrons' plasma energy is 5.71 eV (5.3 along a, 5.8 along b and 6.0 along c). The plasmon is given for light polarised along c, where the crystal conducts best. With the transitions between bands, the lowest plasmon lies at 2.38 eV, where that polarisation's ε₁ rises through zero and ε₂, with the free electrons' part, is 0.61. By axis, the lowest plasmons are: 2.39 eV along a, 2.34 eV along b and 2.38 eV along c.", "Up to 8 eV, the mean ε₂ of the transitions between bands has a local peak of 12 at 1.2 eV. For light polarised along c, the ε₂ of the transitions between bands is already over 1 at 0.3 eV, the lowest energy that is looked at, so no onset is given. But it falls under 1 higher up. Counting only energies below 5 eV, it stays there longest from 1.45 eV, and that stretch ends at 2.71 eV. It stays under 1 from the plasmon up to 2.71 eV, which is a clear window of 0.34 eV.", "At 633 nm, by axis, ε is −4.8 + 2.8i along a, −4.4 + 2.2i along b and −4.5 + 0.99i along c. Depending on the polarisation, it reflects 68% along a, 70% along b and 85% along c, a contrast of 16 points by the unrounded values.", "Between 0.5 and 5 eV, a small sphere of it in water absorbs with its most prominent peak at 2.04 eV, where its cross-section for each volume is 148 μm² per μm³ and ε is −3.4 + 0.90i for the polarisation that absorbs most. The sphere's plasmon needs ε₁ near −3.5 and a small ε₂."]}, "run_times": {"this_property": ["r²SCAN single point with independent-particle optics (8 atoms, 704 k-points, 50 empty bands): 36 min on 4 vCPUs (AMD EPYC)."]}}